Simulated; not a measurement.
{"property": "adsorption energy", "adsorbate": "WCl5", "adsorbate_name": "tungsten pentachloride", "adsorbate_formula": "Cl5W", "surface": "bare Pd(111)", "series": ["Adsorption of compounds of W on bare Pd(111), changing the ligands", "Adsorption of the compounds MCl5 on bare Pd(111), changing the central atom M", "Adsorption of WCl5 on the close-packed faces of bare metals, changing the metal"], "definition": "The energy of the slab with one adsorbate, less those of the relaxed clean slab and the free adsorbate, so that a negative one means binding. It has no zero-point, thermal or spin–orbit term.", "method": "Plane-wave PAW DFT, with a dipole correction and Gaussian smearing of 0.2 eV, extrapolated to none. r²SCAN+rVV10 relaxed the slabs at a cutoff of 570 eV with a shifted 2×2 mesh, and their energies are single points with a shifted 3×3 mesh. rev-vdW-DF2 and vdW-DF2 each relaxed the lowest structure and its references again, with no search of its own (so a looser form may be lower in it) and with the slab scaled to its own lattice, at 510 eV (570 for vdW-DF2). The free adsorbate is in a box, at Γ with 0.01 eV of smearing. The DFT code's cutoffs are the middle of a smooth edge, and its single points have its search for lower electronic states. Its runs with the adsorbate are spin-polarised, with a free moment.", "slab": "The slab was cut from the bulk crystal, with 4 atomic layers. The lowest 2 are held at the bulk's places. Its cell has 64 Pd, and one adsorbate on one side, which is 0.95 per nm².", "search": "The learned potential PET-MAD with D3 and another learned potential proposed poses from 208 starts and 48 further moves. DFT took a few steps in 10 trials, and went on to relax 4. The search was for the whole molecule, and didn't look for its reactions, whose products may lie much lower. Starts were put in contact, so a barrier may lie between the gas and a structure here.", "known_errors": "Against 16 measured energies of NH₃ and small organic molecules on Cu, Ag, Au and Pt, r²SCAN+rVV10 failed our check. It missed them by 0.22 eV on average (31% of their mean), always binding too strongly, and changes between like cases by 0.22 eV (42%). The other methods' errors in the energies were 11% in rev-vdW-DF2, 34% in vdW-DF2 and 55% in RPBE (4 cases). None of those adsorbates had Cl or W. Against the RPA on its own structures, on Cu, Ru, Mo and TiN, r²SCAN+rVV10 bound molecules more strongly by 0.42 eV on average (44%, in 38 cases), and atoms and radicals by 0.45 eV (12%, in 17). rev-vdW-DF2 did so by 21% and 13%. In 70 random cases, two searches that were at least as thorough as this one differed by over 0.05 eV in five (by up to 1.2 eV, or about 50%), and in a sixth only one of them found a minimum with the molecule whole. So a lower structure is missed in a few per cent or more. In 25 cases, 1.3 to 2 times the area moved the energy by 0.02 eV on average (1%), and 0.19 at most. On ten metallic faces two more held layers moved CO's and O's energies by 0.06 eV on average (2%), and by 0.13 at most.", "notes": ["Relaxed again without the adsorbate, the slab ended magnetic, and 0.81 eV below its first state in r²SCAN+rVV10, and the energies count from that lower one."], "doubts": ["Some of these results are doubtful; see the notes after them."], "adsorption_energy_eV": {"r²SCAN+rVV10": -3.61, "rev-vdW-DF2": -3.14, "vdW-DF2": -1.74}, "agreement": "The 3 functionals agree on the sign. They span 1.87 eV, or 52% of r²SCAN+rVV10's value.", "log10_of_the_desorption_rate_per_s": {"about": "Only an estimate, which takes the binding energy for the barrier. Its prefactor of 1e16 per second is assumed, and could be off by two or three powers of ten. Each 0.1 eV of error in the energy is about another, and r²SCAN+rVV10 mostly binds too strongly, so the true rate is probably higher, and may lie outside the range. A reaction may come first.", "150 °C": {"r²SCAN+rVV10": -27, "range_over_the_functionals": [-27, -5]}, "300 °C": {"r²SCAN+rVV10": -16, "range_over_the_functionals": [-16, 1]}}, "in_r²SCAN+rVV10": {"geometry": {"about": "A bond here is a distance within 0.4 Å of the sum of two covalent radii, or 0.3 Å with H.", "binding": "Its W is bonded to 3 Pd of the surface; 2 of its Cl are each bonded to 1 Pd of the surface; 2 of its Cl are each bonded to 2 Pd of the surface.", "bonds_to_the_surface": {"adsorbate W (which had bonds to 5 Cl) to surface Pd": {"ang": [2.63, 2.64, 2.65], "bond_index_ICOBI": [0.49, 0.48, 0.43]}, "adsorbate Cl (which had bonds to 1 W) to surface Pd": {"ang": [2.4, 2.45, 2.61, 2.61, 2.64, 2.65], "bond_index_ICOBI": [0.26, 0.19, 0.12, 0.15, 0.11, 0.14]}}, "height_of_its_lowest_W_over_the_outermost_Pd_ang": 2.12, "its_most_changed_bonds_free_and_adsorbed_ang": {"W–Cl": [[2.237, 2.443], [2.225, 2.429], [2.309, 2.441], [2.31, 2.44]]}, "largest_move_in_the_slab_but_for_H_ang": {"Pd": 0.08}, "shortest_distance_to_its_periodic_images_ang": 6.13}, "parts_of_the_energy_eV": {"straining_the_slab": 0.08, "straining_the_adsorbate": 2.11, "between_its_periodic_images_without_the_slab": 0.0, "joining_the_two_in_those_shapes": -5.8}, "rVV10's_term_within_the_whole_eV": -0.95, "bader_charges_e": {"net_on_the_adsorbate's_atoms": -0.48, "at_its_closest_bonds_before_and_after": {"adsorbate W (which had bonds to 5 Cl)": [2.25, 1.89], "adsorbate Cl (which had bonds to 1 W)": [-0.42, -0.47], "surface Pd": [-0.04, -0.01]}}, "dipole_of_the_free_adsorbate_debye": 0.58, "work_function_clean_and_covered_eV": [5.27, 5.74], "d_band_centre_of_the_clean_site_from_the_fermi_level_eV": {"Pd": -1.82}, "moments_muB": {"free_adsorbate": 1.0, "clean_slab": 25.04, "slab_with_the_adsorbate": 23.4, "of_which_on_the_adsorbate_by_hirshfeld": -0.97, "largest_on_an_atom_of_the_slab": {"Pd": 0.47}}, "vibrations": {"about": "Harmonic and unscaled. The slab is fixed but for atoms bonded to the adsorbate (unless 6.5 or more times as heavy as their partner), so some modes are partly the slab's. The zero-point change is with all of it fixed. The adsorbed list has only modes with over 12% of their kinetic energy on the adsorbate, so it may lack the Pd–W stretching against the surface, in which mostly the slab's lighter atom moves. Modes against the surface are rough, and those under 100 cm⁻¹ aren't listed.", "free_per_cm": [420, 410, 390, 362, 335, 188, 169, 166, 143, 108], "adsorbed_per_cm": [355, 270, 250, 244, 242, 239, 201, 193, 189, 187, 169, 164, 155, 148, 146, 139, 138, 132, 124, 114, 108, 107, 102, 102], "change_of_zero_point_energy_on_adsorption_eV": 0.0}, "other_relaxed_structures": [{"binding": "Its W is bonded to 3 Pd of the surface; 4 of its Cl are each bonded to 1 Pd of the surface.", "closest_bonds": ["adsorbate W (which had bonds to 5 Cl) to surface Pd, 2.58 Å", "adsorbate W (which had bonds to 5 Cl) to surface Pd, 2.70 Å"], "energy_from_the_same_zero_eV": -3.6}, {"binding": "Its W is bonded to 3 Pd of the surface; 4 of its Cl are each bonded to 1 Pd of the surface.", "closest_bonds": ["adsorbate W (which had bonds to 5 Cl) to surface Pd, 2.58 Å", "adsorbate W (which had bonds to 5 Cl) to surface Pd, 2.70 Å"], "energy_from_the_same_zero_eV": -3.57}], "structure": {"about": "In Å, from the slab's nearest atom, with z along the outward normal.", "cell_ang": [[11.004, 0.0, 0.0], [-5.502, 9.529, 0.0], [0.0, 0.0, 28.0]], "adsorbate": ["W 0.00 -3.20 2.05", "Cl -2.44 -3.39 2.13", "Cl 0.03 -5.62 2.26", "Cl 2.43 -3.32 2.12", "Cl -0.04 -0.77 2.27", "Cl 0.00 -3.16 4.36"], "nearest_atoms_of_the_slab": ["Pd 0.00 0.00 0.00", "Pd 0.00 -4.82 -0.05", "Pd 1.35 -2.39 -0.06", "Pd -2.79 -4.81 -0.03", "Pd -1.35 -2.39 -0.06", "Pd 2.79 -4.81 -0.04", "Pd 4.14 -2.39 -0.07", "Pd -4.14 -2.39 -0.07", "Pd 1.39 -7.21 -0.07", "Pd -1.38 -7.21 -0.08", "Pd -2.76 -0.01 -0.08", "Pd 2.77 -0.01 -0.09"]}}, "as_the_other_functionals_relaxed_it": {"rev-vdW-DF2": {"lattice_longer_by_percent": 0.6, "bond_from_its_W_to_Pd_ang": 2.63}, "vdW-DF2": {"lattice_longer_by_percent": 5.1, "binding": "Its W is bonded to 3 Pd of the surface; 4 of its Cl are each bonded to 1 Pd of the surface.", "bond_from_its_W_to_Pd_ang": 2.69}}, "orbital_levels_from_the_vacuum_eV": {"about": "An empty level within 1.2 eV of the vacuum is left out.", "r²SCAN+rVV10": {"free_adsorbate": {"highest_filled": -5.87, "lowest_empty": -5.34}}}, "notes_on_the_results": {"doubts": ["In vdW-DF2, the DFT code gave the warning unconfirmed_state for the slab with the adsorbate."]}, "runs_below": "They are those on the slab with its adsorbate, and any that ran out of memory. The references' had like inputs, and are left out with their warnings. The first steps were stopped after six on purpose, which the DFT code can call a failure.", "run_times": ["relaxations with a learned potential, and not DFT (70 atoms): 9 s on one shared H100.", "search for poses with the learned potential PET-MAD-S 1.6.0 and D3 (70 atoms): 882 s on 16 vCPUs (AMD EPYC).", "r²SCAN+rVV10 first steps from several poses in the DFT code, 3 runs (70 atoms): 1,420 to 5,006 s each on 8 vCPUs (Intel Xeon).", "r²SCAN+rVV10 relaxation, 2 runs (70 atoms): 421 to 690 s each on 8 vCPUs (AMD EPYC, Intel Xeon).", "run in the DFT code that needed more memory, 2 runs: 285 to 962 s each on 8 vCPUs (Intel Xeon).", "r²SCAN+rVV10 forces at displaced structures, for vibrations, in the DFT code (70 atoms): 14,396 s on 16 vCPUs (Intel Xeon).", "run in the DFT code that needed more memory: 597 s on 16 vCPUs (AMD EPYC).", "r²SCAN+rVV10 single point (70 atoms): 1,022 s on 32 vCPUs (Intel Xeon).", "r²SCAN+rVV10 single point, 2 runs (70 atoms): 496 to 555 s each on 16 vCPUs (AMD EPYC).", "rev-vdW-DF2 relaxation (70 atoms): 780 s on 8 vCPUs (Intel Xeon).", "rev-vdW-DF2 single point (70 atoms): 694 s on 16 vCPUs (AMD EPYC).", "vdW-DF2 relaxation (70 atoms): 1,199 s on 16 vCPUs (Intel Xeon).", "vdW-DF2 single point (70 atoms): 1,515 s on 16 vCPUs (Intel Xeon)."]}